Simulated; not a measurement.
{"formula": "Nb5Ga3", "space_group": "I4/mcm", "property": "relaxed structure and ground state", "method": {"name": "PBEsol", "program": "VASP 6.6.1", "in_general": "The crystal is relaxed with density functional theory in VASP, a plane-wave PAW code, using PBEsol, a GGA functional, with spin. DFT starts from a learned potential's guess (PET-MAD or PET-OMat) where that lies near the starting structure, and from the starting structure too where the guess goes far. A few collinear magnetic orders are tried wherever a moment survives, and the relaxation keeps the starting symmetry unless such an order lowers it. All this is at 0 K, for perfectly ordered crystals, without zero-point energy, spin–orbit coupling, a Hubbard U or long-range dispersion forces. VASP gives the energies, forces and stresses, and our own optimiser moves the atoms and the cell, with the stress corrected for the finite cutoff."}, "structure": {"cell": {"a": 10.246, "c": 5.015}, "sites": [["Nb", "4b", 0, 0.5, 0.25], ["Nb", "16k", 0.0764, 0.2212, 0], ["Ga", "4a", 0, 0, 0.25], ["Ga", "8h", 0.1653, 0.6653, 0]], "relaxed_in": "PBEsol", "starting_structure": "a calculated one from the Alexandria database", "before_relaxation": {"space_group": "I4/mcm", "cell": {"a": 10.311, "c": 5.068}, "sites": [["Nb", "4b", 0, 0.5, 0.25], ["Nb", "16k", 0.0754, 0.2207, 0], ["Ga", "4a", 0, 0, 0.25], ["Ga", "8h", 0.1652, 0.6652, 0]]}}, "values": {"volume_Å3_per_atom": 16.45, "density_g_per_cm3": 8.5, "formation_energy_eV_per_atom": -0.37, "band_gap_eV": 0.0, "magnetic_order": "none"}, "notes_on_the_results": {"notes": ["Relaxed Nb₅Ga₃: space group I4/mcm, 16 atoms in the primitive cell, 16.45 Å³ per atom, 8.50 g/cm³", "Neighbours: Nb1 has 10 Nb (2 at 2.51 and 8 at 3.22 Å) and 4 Ga at 2.70 Å. Nb2 has 6 Ga (3 at 2.71, 1 at 2.74 and 2 at 2.91 Å) and 9 Nb at 2.93 to 3.39 Å. Ga1 has 2 Ga at 2.51 Å and 8 Nb at 2.71 Å. Ga2 has 10 Nb at 2.70 to 2.91 Å.", "Formation energy: −0.370 eV per atom, from bcc Nb (space group Im-3m) and α-Ga (space group Cmce).", "Magnetism: no moments. No lower state came from starting with parallel spins.", "Band gap (PBEsol): none, so it is a metal. The density of states at the Fermi level, averaged over about 0.1 eV, is 0.58 per eV per atom."]}, "run_times": {"this_calculation": ["The learned potential PET-MAD, first guess at the structure, which DFT may not use (16 atoms): 9 s on 4 vCPUs (Intel Xeon).", "VASP, PBEsol single point, 4 runs (16 atoms): from 61 s (81 k-points, light settings) to 2.6 min (24 k-points, spin-polarised, light settings) on 32 vCPUs, summing to 6.8 min.", "The learned potential PET-OMat, finite-difference Hessian to precondition DFT's relaxation (16 atoms): 9 s on 4 vCPUs (Intel Xeon).", "VASP, PBEsol relaxation (16 atoms, 81 k-points, 4 steps): 4.0 min on 32 vCPUs (AMD EPYC).", "VASP, PBEsol single point with band energies (16 atoms, 160 k-points, bands at 67 k-points): 3.7 min on 32 vCPUs (AMD EPYC).", "Together these used 7.8 vCPU-hours."]}}